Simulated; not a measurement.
{"formula": "Bi2SeS2", "space_group": "R-3m", "property": "band gap under pressure", "method": {"name": "r²SCAN+rVV10, from cells of slightly less and more volume with the shape and atoms relaxed, at 0 K", "program": "dft", "known_error": "In our tests of r²SCAN on nine mostly stiff crystals without moments, the gap's dE/d ln V was on average 1.0 eV from the measured one and its dE/dP 7 meV per GPa, though a soft crystal's error per GPa can be many times that."}, "notes": ["Its molecules, chains or layers are only weakly bound to one another, so the modulus, and any slope per GPa, is rough.", "The remaining notes are on the crystal's structure and ground state.", "The ground state's two gaps alone don't show whether spin–orbit coupling has inverted the bands.", "Without spin–orbit coupling, the gap in r²SCAN+rVV10 of a compound of Pb, Bi or Po can be far wider than the real one, as it is in PbTe and Bi₂Te₃.", "With spin–orbit coupling a gap in r²SCAN+rVV10 is usually too narrow, unless the bands are inverted, so it needn't be nearer the real one than the gap without."], "caution": "Some of these results are doubtful; see the notes after them.", "structure": {"cell": {"a": 4.065, "c": 28.455}, "sites": [["Bi", "6c", 0, 0, 0.4027], ["Se", "3a", 0, 0, 0], ["S", "6c", 0, 0, 0.2147]], "relaxed_in": "r²SCAN+rVV10", "starting_structure": "a calculated one from the Alexandria database"}, "values": {"gap_slope_with_pressure_meV_per_GPa": -137, "gap_slope_with_log_volume_eV": 4.23, "least_direct_gap_slope_with_log_volume_eV": 4.23, "hydrostatic_bulk_modulus_GPa": 30.8}, "ground_state": {"method": "r²SCAN+rVV10", "program": "dft", "energy_above_hull_meV_per_atom": 42, "band_gap_eV": 1.06, "band_gap_with_spin_orbit_eV": 0.37, "magnetic_order": "none"}, "notes_on_the_results": {"notes": ["With 2% less and more volume (steps of 0.02 in ln V), and the shape and atoms relaxed, the pressure changes by +0.69 and −0.54 GPa, which is a bulk modulus of 30.8 GPa. Each 1% of volume changes a by 0.14% and c by 0.71%.", "The r²SCAN+rVV10 gap changes by −86 meV when squeezed and by +84 meV when stretched, so dE/d ln V is 4.23 eV and dE/dP is −137.4 meV per GPa.", "The gap stays direct, so the least direct gap has nearly the same slope.", "Spin–orbit coupling more than halves the gap in r²SCAN+rVV10, so these values, which leave it out, may be far off."]}, "run_times": {"this_property": ["r²SCAN+rVV10 relaxation in a fixed cell, 7 runs (5 atoms, 392 k-points): from 4 s (1 step) to 8 s (4 steps) on 16 vCPUs (AMD EPYC), summing to 43 s.", "r²SCAN+rVV10 single point with band energies, 3 runs (5 atoms, bands at 30 k-points): from 7 s (242 k-points) to 8 s (100 k-points) on 4 vCPUs (AMD EPYC), summing to 22 s.", "Together these used 13 vCPU-minutes."]}}